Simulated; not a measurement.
{"formula": "MnCoB3", "space_group": "Cmcm", "property": "magnetocrystalline anisotropy and orbital moments", "method": {"name": "r²SCAN with spin–orbit coupling, in the projected form, by second variation, summed by tetrahedra", "program": "dft", "known_error": "On 20 ferromagnetic metals in our tests, given their measured structures and orders, it had the measured easy direction for 16 and the anisotropy constant within a factor of two for 10, but another order can reverse its sign. r²SCAN has no unique form for spins that can tilt. On 60 random magnets with small cells, in the DFT code but with smearing, older PAW data and coarser k-meshes, the spin–orbit part in its multicollinear form, which we trust less, differed from the projected form's by a median of 21%, and had the other sign for 6. In the projected form, second variation came within 10% of self-consistent runs for 56 of the 58 of those that had both."}, "notes": ["In the calculated order, spins are opposed in all of the Mn–Mn pairs at 2.96 Å and in none at 2.98 Å. The real crystal's pattern can be another.", "The anisotropy is for 0 K, and includes the dipolar energy. We haven't tested the orbital moments against measurements.", "The remaining notes are on the crystal's structure and ground state.", "r²SCAN puts the magnetic metals Cr, Fe and Co too low in energy beside many of their compounds, so one that has been made can seem unstable, most of all where that element is among its competing phases.", "r²SCAN can give a metal moments that are too large, or that the real one lacks, and can choose the wrong order."], "values": {"anisotropy_constant_MJ_per_m3": 0.29, "anisotropy_energy_meV_per_magnetic_atom": 0.071, "easy_axis": "c", "hard_axis": "[1 −0.01 0]", "direction_is_clear_of_the_k_point_error": true, "orbital_moments_μB": {"spins along c": {"Co": 0.012}, "spins along [140]": {"Co": 0.014}}}, "structure": {"cell": {"a": 2.955, "b": 17.491, "c": 2.979}, "sites": [["Mn", "4c", 0, 0.0741, 0.25], ["Co", "4c", 0, 0.7953, 0.25], ["B", "4c", 0, 0.3756, 0.25], ["B", "4c", 0, 0.4749, 0.25], ["B", "4c", 0, 0.679, 0.25]], "relaxed_in": "r²SCAN", "starting_structure": "a calculated one from the Alexandria database"}, "ground_state": {"method": "r²SCAN", "program": "dft", "energy_above_hull_meV_per_atom": 28, "magnetic_order": "antiferromagnetic"}, "notes_on_the_results": {"notes": ["Spin–orbit coupling is added to the collinear state by second variation. In r²SCAN the spin moments within atomic spheres are Mn ±2.60, Co ±0.48 μB. The magnetic atoms are taken to be those of Mn.", "The easiest direction is c. Spins along [140] cost 0.071 meV per magnetic atom more, and along [1 −0.01 0], the hardest, 0.219. The barrier between the first two is K = 0.295 MJ/m³, to within about 0.008 from the k-points and how they are summed. The order has less symmetry than the crystal, and this is for the domain whose spins are reversed by the shortest step along [1 −1 0] and kept by that along [110].", "In meV per magnetic atom, the energy along [140] less that along c is made of +0.062 from spin–orbit coupling in second variation with smearing, −0.001 from removing the smearing and +0.010 from the dipolar fields between the atoms (without a sample's shape). Half the change in each element's spin–orbit energy is Mn +0.013, Co +0.047, B +0.000. That splits what two elements cause together equally between them, and would add up to the first part if second order were exact.", "Orbital moments are means over a site's atoms, projected on orthogonalised (Löwdin) atomic orbitals, in second variation, and positive where parallel to the atom's spin.", "The dipolar part is summed over the spin density of the run without spin–orbit coupling. It leaves out each atom's field on itself, taking an atom to be all the points that lie nearest to it.", "In its projected form, r²SCAN sees the spin density only along the direction that is being tested, so a tilt of the spins away from that direction has no exchange field.", "The finest k-mesh has 2,240 points. The directions' energies are summed on it by tetrahedra, which have no smearing but converge more slowly with the k-mesh. The density, the spin and orbital moments and the elements' shares have a Gaussian smearing of 0.1 eV. The PAW data and the cutoff, of 561 eV, are the defaults of the DFT code."]}, "run_times": {"this_property": ["r²SCAN single point (20 atoms, 280 k-points, spin-polarised): 22 s on 8 vCPUs (Intel Xeon).", "NumPy and SciPy, dipolar sum over the spin density: 5 s on 8 vCPUs (Intel Xeon).", "r²SCAN single point with force-theorem magnetic anisotropy, continued from the converged state (20 atoms, 280 k-points, 2,240-point k-mesh for the non-self-consistent bands, spin-polarised): 7.9 min on 8 vCPUs (Intel Xeon).", "Together these used 67 vCPU-minutes."]}}